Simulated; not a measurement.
{"formula": "Rh4InAs3", "space_group": "Imm2", "property": "plasma frequency and Fermi velocity", "method": {"name": "r²SCAN", "program": "The DFT code and BoltzTraP2 26.3.1", "known_error": "In our tests on 28 metals, its plasma frequencies missed the measured ones by 13% in the median and were mostly too high, most of all in the magnets Fe and FeSn, at 1.7 and 2.6 times the measured."}, "notes": ["BoltzTraP2 interpolated the bands from 268 irreducible k-points. The sums over the Fermi surface are at 300 K, without spin–orbit coupling. The plasma frequency is Drude's, unscreened. All electrons are taken to have one mean free path λ, which isn't calculated. Correlations that make electrons heavier are left out."], "structure": {"cell": {"a": 3.626, "b": 11.418, "c": 6.341}, "sites": [["Rh", "4d", 0, 0.1287, 0], ["Rh", "4d", 0, 0.3621, 0.0969], ["In", "2a", 0, 0, 0.381], ["As", "2b", 0, 0.5, 0.3767], ["As", "4d", 0, 0.2846, 0.7255]], "relaxed_in": "r²SCAN", "starting_structure": "a calculated one, made by putting other elements into a structure from the Materials Project or the Crystallography Open Database and relaxing it with the learned potential PET-OMat"}, "values": {"plasma_frequency_eV": 3.06, "rms_fermi_velocity_1e5_m_per_s": 4.98, "resistivity_times_mean_free_path_1e-16_ohm_m2": 27.7, "lowest_plasma_frequency_eV": 2.51, "highest_plasma_frequency_eV": 3.82, "resistivity_times_mean_free_path_along_best_axis_1e-16_ohm_m2": 16.9, "resistivity_times_mean_free_path_along_worst_axis_1e-16_ohm_m2": 42.9}, "ground_state": {"method": "r²SCAN", "program": "dft", "energy_above_hull_meV_per_atom": 0, "magnetic_order": "none"}, "notes_on_the_results": {"notes": ["The plasma frequency is 3.82 eV along a, 2.70 along c and 2.51 along b, with a root mean square of 3.06. On their own k-mesh, these sums have 0.24 states per eV and atom at the Fermi level.", "The resistivity times λ is 16.9 × 10⁻¹⁶ Ω m² along a, 38.7 along c and 42.9 along b, with a harmonic mean of 27.7."]}, "run_times": {"this_property": ["r²SCAN single point with band energies (8 atoms, 432 k-points, bands at 98 k-points): 36 s on 4 vCPUs (AMD EPYC).", "r²SCAN single point with band energies, 2 runs (8 atoms, 432 k-points): 17 s (bands at 268 k-points) and 22 s (bands at 320 k-points) on 16 vCPUs (AMD EPYC).", "BoltzTraP2, band interpolation and Boltzmann transport, 2 runs (8 atoms, 4 bands): 3 s (98 irreducible k-points) and 4 s (268 irreducible k-points) on 4 vCPUs (AMD EPYC).", "Together these used 13 vCPU-minutes."]}}